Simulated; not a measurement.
{"formula": "Li(H2S)(SH)", "space_group": "C2/m", "property": "spin–orbit splittings at the band edges", "method": {"name": "r²SCAN with spin–orbit coupling", "program": "dft", "known_error": "In our tests on 11 semiconductors with no atom heavier than tellurium, r²SCAN's split-off energies were typically 5% under the measured ones (in Carrier and Wei, arXiv:cond-mat/0403409), while its gaps are usually too narrow, and its spin splittings have had only one test against measurement (Sakano et al., arXiv:1205.3005)."}, "notes": ["The bands, and so the gap, were made self-consistent with spin–orbit coupling, with no atom moved.", "The crystal has an inversion, which with time reversal keeps every level twofold, so no band's spins are split.", "Coordinates of k are in the reciprocal axes of the conventional cell.", "The remaining notes are on the crystal's structure and ground state.", "The gap in r²SCAN+rVV10 is typically 20 to 30% too narrow, by our tests."], "values": {"r²SCAN_gap_without_the_coupling_eV": 4.45, "r²SCAN_gap_with_the_coupling_eV": 4.45, "valence_top_at": "zone-boundary point k = (0.5, 0.5, 0)", "conduction_bottom_at": "Γ", "valence_spin_splitting_meV": 0, "valence_spin_splitting_coefficient_α_eV_Å": 0, "conduction_spin_splitting_meV": 0, "conduction_spin_splitting_coefficient_α_eV_Å": 0}, "structure": {"cell": {"a": 9.443, "b": 10.412, "c": 4.198, "beta": 108.5}, "sites": [["Li", "4g", 0, 0.1409, 0], ["H", "4i", 0.2552, 0, 0.876], ["H", "8j", 0.1127, 0.3522, 0.6086], ["S", "4h", 0, 0.2622, 0.5], ["S", "4i", 0.2158, 0, 0.1572]], "relaxed_in": "r²SCAN+rVV10", "starting_structure": "a calculated one, made by putting other elements into a structure from the Materials Project or the Crystallography Open Database and relaxing it with the learned potential PET-OMat"}, "ground_state": {"method": "r²SCAN+rVV10", "program": "dft", "energy_above_hull_meV_per_atom": 35, "magnetic_order": "none"}, "notes_on_the_results": {"notes": ["Without the coupling, neither edge is a threefold level that lies clear of the other bands, so no split-off energy is given."]}, "run_times": {"this_property": ["r²SCAN single point, 2 runs (12 atoms): 6 s (54 k-points) and 14 s (216 k-points) on 4 vCPUs (Intel Xeon).", "r²SCAN single point with band energies (12 atoms, 54 k-points, bands at 90 k-points): 5 s on 16 vCPUs (Intel Xeon).", "r²SCAN single point with band energies (12 atoms, 54 k-points, bands at 27 k-points): 6 s on 4 vCPUs (Intel Xeon).", "r²SCAN+SOC single point with band energies (12 atoms, 54 k-points, with a search for the band edges over many further k-points): 9 s on 16 vCPUs (Intel Xeon).", "Together these used 5.5 vCPU-minutes."]}}